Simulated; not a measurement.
{"formula": "Rb2CaNpO4", "space_group": "P2/m", "property": "a calculation that gave no result", "of": {"calculation": "relaxation and ground state"}, "method": {"name": "r²SCAN", "program": "dft"}, "structure": {"left_out_as_possibly_compressed": true, "relaxed_in": null, "starting_structure": "a calculated one from the Alexandria database"}, "notes_on_the_results": {"notes": ["The electrons settled in another state when the bands were calculated."]}, "run_times": {"relaxation_and_ground_state": ["The learned potential PET-OMat, first guess at the structure, which DFT may not use (8 atoms): 8 s on 4 vCPUs (AMD EPYC).", "r²SCAN single point, 13 runs: from 9 s (8 atoms, 72 k-points, light settings) to 2.1 min (16 atoms, 40 k-points, spin-polarised, light settings) on 4 vCPUs (Intel Xeon), summing to 10 min.", "r²SCAN single point, 5 runs (spin-polarised): from 12 s (8 atoms, 270 k-points) to 2.3 min (16 atoms, 140 k-points) on 16 vCPUs, summing to 4.8 min.", "r²SCAN relaxation, 4 runs (spin-polarised): from 28 s to 77 s (both of those: 16 atoms, 40 k-points, 5 steps) on 16 vCPUs, summing to 3.5 min.", "r²SCAN single point with band energies, 5 runs (8 atoms, 72 k-points, bands at 134 k-points, spin-polarised): 8 to 21 s each on 16 vCPUs, summing to 60 s.", "Together these used 3.2 vCPU-hours."]}}